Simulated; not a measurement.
{"material": "amorphous Lu₀.₈Si₀.₂O₁.₆ on 4H-SiC", "family": "amorphous insulators on GaN and silicon carbide", "design": {"channel": "4H-SiC", "host": "Lu", "guest": "Si", "share": 0.2, "nitrogen": 0}, "what": "one periodic stack of amorphous Lu₀.₈Si₀.₂O₁.₆ and 4H-SiC(0001), with two interfaces", "formula": "Lu28C120H24O68Si127", "method": "Quenched from the melt with the learned potential PET-MAD, and partly relaxed in r²SCAN with the channel's inner planes held. The barriers use this stack's line-up, HSE06 edges for the channel, and dielectric-dependent PBE0 edges for the vibrating glass. The channel is two mirrored halves, whose backs are capped with hydrogen and face each other across a gap.", "check_against_measurements": {"summary": "Barriers for holes were compared with 18 photoemission values from three groups, mostly of simple oxides on GaN. A change of insulator within one group's values was 0.63 eV off, against 1.03 eV for predicting no change, but among the metal oxides alone it was hardly better than predicting no change. Barriers for electrons failed the same check (1.6 eV off, no better than no change), and oxynitrides, the interface's own dipole and the other properties are unchecked.", "properties": {"barrier for holes": {"bar": "missed, with an error in a change of 0.63 eV, where 0.5 was allowed and predicting no change gives 1.03", "least_change_taken_as_resolved": "0.65 eV"}}, "failed": {"barrier for electrons": "an error in a change of 1.63 eV, against a bar of 0.50 and 1.60 for predicting no change"}}, "known_limit": "Against 12 measured cases on GaN and SiC, ten of this method's conduction edges were within about 0.8 eV, as often high as low. MgO's was about 3 eV too low, and that of an oxide of Al and Ti 1.5 eV too high. So a change in the barrier for electrons between insulators was no better than predicting none.", "caveats": ["By our own rule, a cell is partly crystallised if its cations' strongest Bragg peak is over half a perfect crystal's. Glassy ones have 0.15 to 0.4 of it, and some lie between.", "The hybrid's gaps of these glasses can miss those of real films by about 2 eV either way. Silica's is 9.9 eV against a measured 8.9 (Afanas'ev and Stesmans, 2000), and MgO's barriers on GaN are 2.3 eV for holes and 0.1 for electrons, against a measured 1.2 and 2.8 (Supardan and colleagues, 2019)."], "quench_ps": 13.8, "partly_crystallised": false, "strongest_bragg_peak_of_the_cations": 0.298, "barriers_ev": {"electrons": 0.459, "holes": 2.495}, "r2scan_gap_at_one_k_point_ev": 1.361, "largest_force_left_ev_angstrom": 0.063, "structure_from_learned_potential": {"lattice_angstrom": [[9.228, 5.328, 0.0], [-9.228, 5.328, 0.0], [0.0, 0.0, 44.471]], "sites_fractional": [["Si", 0.0013, 0.496, 0.6171], ["Si", 0.1671, 0.8342, 0.617], ["Si", 0.9972, 0.9975, 0.6161], ["Si", 0.1664, 0.3316, 0.6166], ["Si", 0.3337, 0.6674, 0.608], ["Si", 0.3252, 0.1618, 0.6147], ["Si", 0.5047, 0.5054, 0.6165], ["Si", 0.6674, 0.835, 0.6177], ["Si", 0.4978, 0.0031, 0.6167], ["Si", 0.6656, 0.3325, 0.6161], ["Si", 0.836, 0.6645, 0.6178], ["Si", 0.8358, 0.1677, 0.6167], ["C", 0.1657, 0.6656, 0.6023], ["C", 0.3318, 0.9985, 0.6015], ["C", 0.162, 0.165, 0.601], ["C", 0.335, 0.5003, 0.6023], ["C", 0.501, 0.8352, 0.6023], ["C", 0.4982, 0.334, 0.6026], ["C", 0.6705, 0.6698, 0.603], ["C", 0.8311, 0.9989, 0.6023], ["C", 0.6673, 0.1673, 0.6023], ["C", 0.8345, 0.4985, 0.6026], ["C", 0.9994, 0.8315, 0.6023], ["C", 0.0017, 0.333, 0.6019], ["Si", 0.1656, 0.6664, 0.559], ["Si", 0.3329, 0.9999, 0.5595], ["Si", 0.165, 0.1658, 0.5593], ["Si", 0.3335, 0.4992, 0.5589], ["Si", 0.501, 0.8345, 0.559], ["Si", 0.5, 0.3336, 0.5599], ["Si", 0.6683, 0.6677, 0.5601], ["Si", 0.833, 0.9997, 0.5599], ["Si", 0.667, 0.1673, 0.5599], ["Si", 0.8334, 0.4995, 0.56], ["Si", 0.9997, 0.8332, 0.56], ["Si", 0.9996, 0.3326, 0.5597], ["C", 0.1667, 0.5, 0.5456], ["C", 0.3333, 0.8333, 0.5456], ["C", 0.1667, 1.0, 0.5456], ["C", 0.3333, 0.3333, 0.5456], ["C", 0.5, 0.6667, 0.5456], ["C", 0.5, 0.1667, 0.5456], ["C", 0.6667, 0.5, 0.5456], ["C", 0.8333, 0.8333, 0.5456], ["C", 0.6667, 1.0, 0.5456], ["C", 0.8333, 0.3333, 0.5456], ["C", 0.0, 0.6667, 0.5456], ["C", 0.0, 0.1667, 0.5456], ["Si", 0.1667, 0.5, 0.503], ["Si", 0.3333, 0.8333, 0.503], ["Si", 0.1667, 1.0, 0.503], ["Si", 0.3333, 0.3333, 0.503], ["Si", 0.5, 0.6667, 0.503], ["Si", 0.5, 0.1667, 0.503], ["Si", 0.6667, 0.5, 0.503], ["Si", 0.8333, 0.8333, 0.503], ["Si", 0.6667, 1.0, 0.503], ["Si", 0.8333, 0.3333, 0.503], ["Si", 0.0, 0.6667, 0.503], ["Si", 0.0, 0.1667, 0.503], ["C", 0.1667, 0.6667, 0.4888], ["C", 0.3333, 0.0, 0.4888], ["C", 0.1667, 0.1667, 0.4888], ["C", 0.3333, 0.5, 0.4888], ["C", 0.5, 0.8333, 0.4888], ["C", 0.5, 0.3333, 0.4888], ["C", 0.6667, 0.6667, 0.4888], ["C", 0.8333, 0.0, 0.4888], ["C", 0.6667, 0.1667, 0.4888], ["C", 0.8333, 0.5, 0.4888], ["C", 0.0, 0.8333, 0.4888], ["C", 0.0, 0.3333, 0.4888], ["Si", 0.1667, 0.6667, 0.4464], ["Si", 0.3333, 0.0, 0.4464], ["Si", 0.1667, 0.1667, 0.4464], ["Si", 0.3333, 0.5, 0.4464], ["Si", 0.5, 0.8333, 0.4464], ["Si", 0.5, 0.3333, 0.4464], ["Si", 0.6667, 0.6667, 0.4464], ["Si", 0.8333, 0.0, 0.4464], ["Si", 0.6667, 0.1667, 0.4464], ["Si", 0.8333, 0.5, 0.4464], ["Si", 0.0, 0.8333, 0.4464], ["Si", 0.0, 0.3333, 0.4464], ["C", 1.0, 0.5, 0.4323], ["C", 0.1667, 0.8333, 0.4323], ["C", 0.0, 0.0, 0.4323], ["C", 0.1667, 0.3333, 0.4323], ["C", 0.3333, 0.6667, 0.4323], ["C", 0.3333, 0.1667, 0.4323], ["C", 0.5, 0.5, 0.4323], ["C", 0.6667, 0.8333, 0.4323], ["C", 0.5, 1.0, 0.4323], ["C", 0.6667, 0.3333, 0.4323], ["C", 0.8333, 0.6667, 0.4323], ["C", 0.8333, 0.1667, 0.4323], ["Si", 1.0, 0.5, 0.3898], ["Si", 0.1667, 0.8333, 0.3898], ["Si", 0.0, 0.0, 0.3898], ["Si", 0.1667, 0.3333, 0.3898], ["Si", 0.3333, 0.6667, 0.3898], ["Si", 0.3333, 0.1667, 0.3898], ["Si", 0.5, 0.5, 0.3898], ["Si", 0.6667, 0.8333, 0.3898], ["Si", 0.5, 1.0, 0.3898], ["Si", 0.6667, 0.3333, 0.3898], ["Si", 0.8333, 0.6667, 0.3898], ["Si", 0.8333, 0.1667, 0.3898], ["C", 0.1667, 0.6667, 0.3756], ["C", 0.3333, 0.0, 0.3756], ["C", 0.1667, 0.1667, 0.3756], ["C", 0.3333, 0.5, 0.3756], ["C", 0.5, 0.8333, 0.3756], ["C", 0.5, 0.3333, 0.3756], ["C", 0.6667, 0.6667, 0.3756], ["C", 0.8333, 0.0, 0.3756], ["C", 0.6667, 0.1667, 0.3756], ["C", 0.8333, 0.5, 0.3756], ["C", 0.0, 0.8333, 0.3756], ["C", 0.0, 0.3333, 0.3756], ["H", 0.1667, 0.6667, 0.3515], ["H", 0.3333, 0.0, 0.3515], ["H", 0.1667, 0.1667, 0.3515], ["H", 0.3333, 0.5, 0.3515], ["H", 0.5, 0.8333, 0.3515], ["H", 0.5, 0.3333, 0.3515], ["H", 0.6667, 0.6667, 0.3515], ["H", 0.8333, 0.0, 0.3515], ["H", 0.6667, 0.1667, 0.3515], ["H", 0.8333, 0.5, 0.3515], ["H", 0.0, 0.8333, 0.3515], ["H", 0.0, 0.3333, 0.3515], ["Si", 0.0003, 0.5101, 0.9997], ["Si", 0.1672, 0.8393, 0.9988], ["Si", 0.9989, 0.0037, 0.9999], ["Si", 0.1649, 0.3374, 0.9999], ["Si", 0.3364, 0.6733, 0.9966], ["Si", 0.3336, 0.1704, 0.0009], ["Si", 0.5007, 0.5006, 0.0015], ["Si", 0.6618, 0.8333, 0.0011], ["Si", 0.5023, 0.0064, 0.9994], ["Si", 0.6713, 0.3423, 1.0], ["Si", 0.8307, 0.6756, 0.0002], ["Si", 0.8335, 0.1752, 0.0003], ["C", 0.1699, 0.6727, 0.0128], ["C", 0.3338, 0.0037, 0.0139], ["C", 0.1654, 0.1703, 0.014], ["C", 0.3329, 0.5048, 0.0129], ["C", 0.4983, 0.8371, 0.0139], ["C", 0.5012, 0.3348, 0.0149], ["C", 0.6642, 0.6698, 0.0154], ["C", 0.8316, 0.0039, 0.0133], ["C", 0.6676, 0.173, 0.0139], ["C", 0.8348, 0.5088, 0.0144], ["C", 0.001, 0.839, 0.0138], ["C", 0.0, 0.3407, 0.014], ["Si", 0.1678, 0.6678, 0.0558], ["Si", 0.3334, 0.0003, 0.0564], ["Si", 0.1663, 0.1671, 0.0566], ["Si", 0.333, 0.5014, 0.056], ["Si", 0.499, 0.8334, 0.0563], ["Si", 0.5004, 0.3332, 0.0569], ["Si", 0.6663, 0.6671, 0.0571], ["Si", 0.833, 0.0006, 0.0564], ["Si", 0.6666, 0.1676, 0.0565], ["Si", 0.8337, 0.5015, 0.0566], ["Si", 0.0005, 0.8343, 0.0564], ["Si", 0.0, 0.3348, 0.0565], ["C", 0.1667, 0.5, 0.0706], ["C", 0.3333, 0.8333, 0.0706], ["C", 0.1667, 1.0, 0.0706], ["C", 0.3333, 0.3333, 0.0706], ["C", 0.5, 0.6667, 0.0706], ["C", 0.5, 0.1667, 0.0706], ["C", 0.6667, 0.5, 0.0706], ["C", 0.8333, 0.8333, 0.0706], ["C", 0.6667, 1.0, 0.0706], ["C", 0.8333, 0.3333, 0.0706], ["C", 0.0, 0.6667, 0.0706], ["C", 0.0, 0.1667, 0.0706], ["Si", 0.1667, 0.5, 0.1132], ["Si", 0.3333, 0.8333, 0.1132], ["Si", 0.1667, 1.0, 0.1132], ["Si", 0.3333, 0.3333, 0.1132], ["Si", 0.5, 0.6667, 0.1132], ["Si", 0.5, 0.1667, 0.1132], ["Si", 0.6667, 0.5, 0.1132], ["Si", 0.8333, 0.8333, 0.1132], ["Si", 0.6667, 1.0, 0.1132], ["Si", 0.8333, 0.3333, 0.1132], ["Si", 0.0, 0.6667, 0.1132], ["Si", 0.0, 0.1667, 0.1132], ["C", 0.1667, 0.6667, 0.1274], ["C", 0.3333, 0.0, 0.1274], ["C", 0.1667, 0.1667, 0.1274], ["C", 0.3333, 0.5, 0.1274], ["C", 0.5, 0.8333, 0.1274], ["C", 0.5, 0.3333, 0.1274], ["C", 0.6667, 0.6667, 0.1274], ["C", 0.8333, 0.0, 0.1274], ["C", 0.6667, 0.1667, 0.1274], ["C", 0.8333, 0.5, 0.1274], ["C", 0.0, 0.8333, 0.1274], ["C", 0.0, 0.3333, 0.1274], ["Si", 0.1667, 0.6667, 0.1699], ["Si", 0.3333, 0.0, 0.1699], ["Si", 0.1667, 0.1667, 0.1699], ["Si", 0.3333, 0.5, 0.1699], ["Si", 0.5, 0.8333, 0.1699], ["Si", 0.5, 0.3333, 0.1699], ["Si", 0.6667, 0.6667, 0.1699], ["Si", 0.8333, 0.0, 0.1699], ["Si", 0.6667, 0.1667, 0.1699], ["Si", 0.8333, 0.5, 0.1699], ["Si", 0.0, 0.8333, 0.1699], ["Si", 0.0, 0.3333, 0.1699], ["C", 1.0, 0.5, 0.1839], ["C", 0.1667, 0.8333, 0.1839], ["C", 0.0, 0.0, 0.1839], ["C", 0.1667, 0.3333, 0.1839], ["C", 0.3333, 0.6667, 0.1839], ["C", 0.3333, 0.1667, 0.1839], ["C", 0.5, 0.5, 0.1839], ["C", 0.6667, 0.8333, 0.1839], ["C", 0.5, 1.0, 0.1839], ["C", 0.6667, 0.3333, 0.1839], ["C", 0.8333, 0.6667, 0.1839], ["C", 0.8333, 0.1667, 0.1839], ["Si", 1.0, 0.5, 0.2265], ["Si", 0.1667, 0.8333, 0.2265], ["Si", 0.0, 0.0, 0.2265], ["Si", 0.1667, 0.3333, 0.2265], ["Si", 0.3333, 0.6667, 0.2265], ["Si", 0.3333, 0.1667, 0.2265], ["Si", 0.5, 0.5, 0.2265], ["Si", 0.6667, 0.8333, 0.2265], ["Si", 0.5, 1.0, 0.2265], ["Si", 0.6667, 0.3333, 0.2265], ["Si", 0.8333, 0.6667, 0.2265], ["Si", 0.8333, 0.1667, 0.2265], ["C", 0.1667, 0.6667, 0.2407], ["C", 0.3333, 0.0, 0.2407], ["C", 0.1667, 0.1667, 0.2407], ["C", 0.3333, 0.5, 0.2407], ["C", 0.5, 0.8333, 0.2407], ["C", 0.5, 0.3333, 0.2407], ["C", 0.6667, 0.6667, 0.2407], ["C", 0.8333, 0.0, 0.2407], ["C", 0.6667, 0.1667, 0.2407], ["C", 0.8333, 0.5, 0.2407], ["C", 0.0, 0.8333, 0.2407], ["C", 0.0, 0.3333, 0.2407], ["H", 0.1667, 0.6667, 0.2647], ["H", 0.3333, 0.0, 0.2647], ["H", 0.1667, 0.1667, 0.2647], ["H", 0.3333, 0.5, 0.2647], ["H", 0.5, 0.8333, 0.2647], ["H", 0.5, 0.3333, 0.2647], ["H", 0.6667, 0.6667, 0.2647], ["H", 0.8333, 0.0, 0.2647], ["H", 0.6667, 0.1667, 0.2647], ["H", 0.8333, 0.5, 0.2647], ["H", 0.0, 0.8333, 0.2647], ["H", 0.0, 0.3333, 0.2647], ["O", 0.7574, 0.1883, 0.8605], ["O", 0.2384, 0.3224, 0.8672], ["Lu", 0.9359, 0.9434, 0.8059], ["Lu", 0.8662, 0.6759, 0.749], ["O", 0.6619, 0.5066, 0.7625], ["Lu", 0.6845, 0.9236, 0.8586], ["O", 0.1503, 0.3288, 0.9631], ["O", 0.9798, 0.1672, 0.9093], ["O", 0.0661, 0.8415, 0.7699], ["O", 0.4886, 0.4556, 0.8239], ["O", 0.3309, 0.9315, 0.7965], ["Si", 0.299, 0.0467, 0.7194], ["O", 0.8942, 0.0923, 0.7739], ["O", 0.8443, 0.166, 0.6532], ["Lu", 0.0166, 0.8374, 0.682], ["O", 0.8371, 0.1836, 0.9631], ["O", 0.5012, 0.0038, 0.6524], ["O", 0.6598, 0.3366, 0.6535], ["O", 0.6526, 0.8379, 0.6545], ["O", 0.1726, 0.0707, 0.802], ["Si", 0.3835, 0.8268, 0.8126], ["Lu", 0.0042, 0.3618, 0.9345], ["O", 0.4311, 0.1149, 0.9094], ["Lu", 0.1889, 0.6679, 0.721], ["Lu", 0.5552, 0.646, 0.9323], ["O", 0.8348, 0.3769, 0.9067], ["O", 0.2694, 0.8847, 0.7168], ["O", 0.9606, 0.4549, 0.8537], ["Lu", 0.2162, 0.5282, 0.7939], ["O", 0.4518, 0.5995, 0.8846], ["Lu", 0.337, 0.8677, 0.9357], ["O", 0.3311, 0.1763, 0.964], ["O", 0.5937, 0.863, 0.7145], ["O", 0.7335, 0.8562, 0.9006], ["O", 0.8409, 0.6553, 0.6547], ["Lu", 0.6623, 0.0289, 0.682], ["Lu", 0.0833, 0.6966, 0.8594], ["O", 0.0069, 0.4919, 0.6534], ["O", 0.6544, 0.825, 0.9639], ["O", 0.9901, 0.9908, 0.6529], ["Lu", 0.2885, 0.2667, 0.8262], ["O", 0.2704, 0.8689, 0.8848], ["Lu", 0.5703, 0.6158, 0.7896], ["Lu", 0.5931, 0.2917, 0.7498], ["O", 0.1491, 0.3255, 0.7235], ["O", 0.1608, 0.0536, 0.7052], ["Lu", 0.8468, 0.4666, 0.682], ["O", 0.6915, 0.7518, 0.8365], ["Lu", 0.1679, 0.1692, 0.9342], ["Si", 0.3095, 0.0393, 0.8835], ["Si", 0.8058, 0.3587, 0.8709], ["O", 0.6839, 0.3593, 0.9633], ["Lu", 0.8536, 0.5688, 0.9329], ["Lu", 0.8148, 0.0028, 0.9393], ["Lu", 0.0147, 0.2723, 0.8591], ["O", 0.3189, 0.093, 0.7554], ["Lu", 0.9411, 0.2778, 0.7468], ["O", 0.3416, 0.5981, 0.711], ["Lu", 0.4657, 0.3134, 0.675], ["O", 0.0887, 0.5195, 0.7579], ["O", 0.4622, 0.1669, 0.7086], ["O", 0.6277, 0.2146, 0.7886], ["O", 0.9951, 0.5179, 0.9626], ["O", 0.0035, 0.8241, 0.8395], ["O", 0.1626, 0.041, 0.8947], ["O", 0.5042, 0.0084, 0.9629], ["O", 0.6799, 0.3835, 0.8569], ["O", 0.5074, 0.4924, 0.9653], ["Lu", 0.5125, 0.3157, 0.9347], ["O", 0.308, 0.1549, 0.6506], ["O", 0.8224, 0.6913, 0.9642], ["O", 0.3468, 0.379, 0.9188], ["O", 0.9108, 0.0384, 0.8478], ["O", 0.1713, 0.8438, 0.962], ["O", 0.3495, 0.6879, 0.959], ["O", 0.3555, 0.4798, 0.7648], ["O", 0.1768, 0.3357, 0.6525], ["O", 0.8678, 0.116, 0.7113], ["O", 0.9483, 0.7019, 0.8949], ["O", 0.5122, 0.9358, 0.8352], ["Lu", 0.5746, 0.6784, 0.6913], ["Lu", 0.7793, 0.9305, 0.7404], ["O", 0.1622, 0.4732, 0.8981], ["O", 0.6463, 0.524, 0.9109], ["O", 0.2363, 0.6925, 0.8268], ["Lu", 0.5715, 0.1674, 0.8317], ["Lu", 0.9506, 0.8913, 0.8795], ["Lu", 0.6194, 0.5565, 0.8626], ["O", 0.1274, 0.331, 0.8164], ["O", 0.7782, 0.7891, 0.7752], ["O", 0.8038, 0.7708, 0.713], ["O", 0.4457, 0.4317, 0.7125], ["Lu", 0.0563, 0.1754, 0.6837], ["O", 0.1612, 0.8239, 0.6528], ["O", 0.9934, 0.0094, 0.9622], ["O", 0.3651, 0.1261, 0.8514], ["Si", 0.2177, 0.9748, 0.7813], ["Si", 0.2997, 0.451, 0.8921], ["Si", 0.3182, 0.4516, 0.7286], ["O", 0.4375, 0.7382, 0.7914], ["O", 0.5096, 0.5169, 0.6531], ["O", 0.7837, 0.3335, 0.7234], ["O", 0.9824, 0.6468, 0.7101]]}, "structure_after_r2scan": {"lattice_angstrom": [[9.228, 5.328, 0.0], [-9.228, 5.328, 0.0], [0.0, 0.0, 44.471]], "sites_fractional": [["Si", 0.0062, 0.4996, 0.6161], ["Si", 0.1685, 0.8314, 0.6163], ["Si", 0.9971, 0.9922, 0.6168], ["Si", 0.1613, 0.3276, 0.6177], ["Si", 0.3334, 0.6657, 0.6083], ["Si", 0.3247, 0.1615, 0.6159], ["Si", 0.5019, 0.499, 0.6169], ["Si", 0.6662, 0.8316, 0.6172], ["Si", 0.5, 0.0014, 0.6175], ["Si", 0.6708, 0.3333, 0.6156], ["Si", 0.831, 0.6636, 0.6169], ["Si", 0.8339, 0.1695, 0.6175], ["C", 0.1678, 0.6659, 0.6008], ["C", 0.3334, 0.9994, 0.6025], ["C", 0.1615, 0.1629, 0.6019], ["C", 0.3323, 0.4965, 0.6033], ["C", 0.5008, 0.8338, 0.6023], ["C", 0.4992, 0.3306, 0.6031], ["C", 0.6655, 0.6659, 0.6024], ["C", 0.8321, 0.9995, 0.6036], ["C", 0.667, 0.166, 0.6021], ["C", 0.8365, 0.5, 0.6025], ["C", 0.9992, 0.8288, 0.602], ["C", 1.0, 0.3318, 0.602], ["Si", 0.1661, 0.6665, 0.5585], ["Si", 0.3334, 0.0004, 0.56], ["Si", 0.1647, 0.1653, 0.5598], ["Si", 0.3329, 0.4987, 0.5592], ["Si", 0.5006, 0.8341, 0.5591], ["Si", 0.5002, 0.3326, 0.5601], ["Si", 0.667, 0.6668, 0.56], ["Si", 0.8335, 0.0001, 0.5605], ["Si", 0.6668, 0.1669, 0.5599], ["Si", 0.834, 0.4998, 0.5599], ["Si", 0.9998, 0.8328, 0.5599], ["Si", 0.9993, 0.3321, 0.5599], ["C", 0.1667, 0.5, 0.5456], ["C", 0.3333, 0.8333, 0.5456], ["C", 0.1667, 1.0, 0.5456], ["C", 0.3333, 0.3333, 0.5456], ["C", 0.5, 0.6667, 0.5456], ["C", 0.5, 0.1667, 0.5456], ["C", 0.6667, 0.5, 0.5456], ["C", 0.8333, 0.8333, 0.5456], ["C", 0.6667, 1.0, 0.5456], ["C", 0.8333, 0.3333, 0.5456], ["C", 0.0, 0.6667, 0.5456], ["C", 0.0, 0.1667, 0.5456], ["Si", 0.1667, 0.5, 0.503], ["Si", 0.3333, 0.8333, 0.503], ["Si", 0.1667, 1.0, 0.503], ["Si", 0.3333, 0.3333, 0.503], ["Si", 0.5, 0.6667, 0.503], ["Si", 0.5, 0.1667, 0.503], ["Si", 0.6667, 0.5, 0.503], ["Si", 0.8333, 0.8333, 0.503], ["Si", 0.6667, 1.0, 0.503], ["Si", 0.8333, 0.3333, 0.503], ["Si", 0.0, 0.6667, 0.503], ["Si", 0.0, 0.1667, 0.503], ["C", 0.1667, 0.6667, 0.4888], ["C", 0.3333, 0.0, 0.4888], ["C", 0.1667, 0.1667, 0.4888], ["C", 0.3333, 0.5, 0.4888], ["C", 0.5, 0.8333, 0.4888], ["C", 0.5, 0.3333, 0.4888], ["C", 0.6667, 0.6667, 0.4888], ["C", 0.8333, 0.0, 0.4888], ["C", 0.6667, 0.1667, 0.4888], ["C", 0.8333, 0.5, 0.4888], ["C", 0.0, 0.8333, 0.4888], ["C", 0.0, 0.3333, 0.4888], ["Si", 0.1667, 0.6667, 0.4464], ["Si", 0.3333, 0.0, 0.4464], ["Si", 0.1667, 0.1667, 0.4464], ["Si", 0.3333, 0.5, 0.4464], ["Si", 0.5, 0.8333, 0.4464], ["Si", 0.5, 0.3333, 0.4464], ["Si", 0.6667, 0.6667, 0.4464], ["Si", 0.8333, 0.0, 0.4464], ["Si", 0.6667, 0.1667, 0.4464], ["Si", 0.8333, 0.5, 0.4464], ["Si", 0.0, 0.8333, 0.4464], ["Si", 0.0, 0.3333, 0.4464], ["C", 1.0, 0.5, 0.4323], ["C", 0.1667, 0.8333, 0.4323], ["C", 0.0, 0.0, 0.4323], ["C", 0.1667, 0.3333, 0.4323], ["C", 0.3333, 0.6667, 0.4323], ["C", 0.3333, 0.1667, 0.4323], ["C", 0.5, 0.5, 0.4323], ["C", 0.6667, 0.8333, 0.4323], ["C", 0.5, 1.0, 0.4323], ["C", 0.6667, 0.3333, 0.4323], ["C", 0.8333, 0.6667, 0.4323], ["C", 0.8333, 0.1667, 0.4323], ["Si", 1.0, 0.5, 0.3898], ["Si", 0.1667, 0.8333, 0.3898], ["Si", 0.0, 0.0, 0.3898], ["Si", 0.1667, 0.3333, 0.3898], ["Si", 0.3333, 0.6667, 0.3898], ["Si", 0.3333, 0.1667, 0.3898], ["Si", 0.5, 0.5, 0.3898], ["Si", 0.6667, 0.8333, 0.3898], ["Si", 0.5, 1.0, 0.3898], ["Si", 0.6667, 0.3333, 0.3898], ["Si", 0.8333, 0.6667, 0.3898], ["Si", 0.8333, 0.1667, 0.3898], ["C", 0.1667, 0.6667, 0.3756], ["C", 0.3333, 0.0, 0.3756], ["C", 0.1667, 0.1667, 0.3756], ["C", 0.3333, 0.5, 0.3756], ["C", 0.5, 0.8333, 0.3756], ["C", 0.5, 0.3333, 0.3756], ["C", 0.6667, 0.6667, 0.3756], ["C", 0.8333, 0.0, 0.3756], ["C", 0.6667, 0.1667, 0.3756], ["C", 0.8333, 0.5, 0.3756], ["C", 0.0, 0.8333, 0.3756], ["C", 0.0, 0.3333, 0.3756], ["H", 0.1667, 0.6667, 0.3515], ["H", 0.3333, 0.0, 0.3515], ["H", 0.1667, 0.1667, 0.3515], ["H", 0.3333, 0.5, 0.3515], ["H", 0.5, 0.8333, 0.3515], ["H", 0.5, 0.3333, 0.3515], ["H", 0.6667, 0.6667, 0.3515], ["H", 0.8333, 0.0, 0.3515], ["H", 0.6667, 0.1667, 0.3515], ["H", 0.8333, 0.5, 0.3515], ["H", 0.0, 0.8333, 0.3515], ["H", 0.0, 0.3333, 0.3515], ["Si", 0.0025, 0.505, 0.0004], ["Si", 0.1665, 0.8351, 0.9991], ["Si", 0.9972, 0.9998, 1.0], ["Si", 0.1671, 0.3324, 0.0001], ["Si", 0.3349, 0.6693, 0.9981], ["Si", 0.3337, 0.1656, 0.0014], ["Si", 0.4984, 0.4962, 0.0006], ["Si", 0.6626, 0.8325, 0.0006], ["Si", 0.5023, 0.0027, 0.9998], ["Si", 0.6715, 0.3377, 0.0005], ["Si", 0.8286, 0.6702, 0.9993], ["Si", 0.8353, 0.1728, 0.0], ["C", 0.1688, 0.6696, 0.0136], ["C", 0.3336, 0.9997, 0.0143], ["C", 0.1654, 0.1654, 0.0142], ["C", 0.3329, 0.5008, 0.0132], ["C", 0.4992, 0.8344, 0.0141], ["C", 0.5013, 0.3323, 0.0147], ["C", 0.6635, 0.6667, 0.0144], ["C", 0.8316, 0.0016, 0.0135], ["C", 0.6685, 0.1695, 0.014], ["C", 0.8357, 0.5058, 0.0139], ["C", 0.9986, 0.8342, 0.0131], ["C", 0.0021, 0.3369, 0.0141], ["Si", 0.1674, 0.6673, 0.0561], ["Si", 0.3333, 0.9995, 0.0565], ["Si", 0.1661, 0.1661, 0.0566], ["Si", 0.3331, 0.5005, 0.0561], ["Si", 0.4994, 0.8331, 0.0564], ["Si", 0.5003, 0.3329, 0.0568], ["Si", 0.666, 0.6666, 0.0566], ["Si", 0.8328, 0.0002, 0.0564], ["Si", 0.6668, 0.1669, 0.0565], ["Si", 0.8339, 0.5014, 0.0564], ["Si", 0.9998, 0.8333, 0.0561], ["Si", 0.0004, 0.3341, 0.0565], ["C", 0.1667, 0.5, 0.0706], ["C", 0.3333, 0.8333, 0.0706], ["C", 0.1667, 1.0, 0.0706], ["C", 0.3333, 0.3333, 0.0706], ["C", 0.5, 0.6667, 0.0706], ["C", 0.5, 0.1667, 0.0706], ["C", 0.6667, 0.5, 0.0706], ["C", 0.8333, 0.8333, 0.0706], ["C", 0.6667, 1.0, 0.0706], ["C", 0.8333, 0.3333, 0.0706], ["C", 0.0, 0.6667, 0.0706], ["C", 0.0, 0.1667, 0.0706], ["Si", 0.1667, 0.5, 0.1132], ["Si", 0.3333, 0.8333, 0.1132], ["Si", 0.1667, 1.0, 0.1132], ["Si", 0.3333, 0.3333, 0.1132], ["Si", 0.5, 0.6667, 0.1132], ["Si", 0.5, 0.1667, 0.1132], ["Si", 0.6667, 0.5, 0.1132], ["Si", 0.8333, 0.8333, 0.1132], ["Si", 0.6667, 1.0, 0.1132], ["Si", 0.8333, 0.3333, 0.1132], ["Si", 0.0, 0.6667, 0.1132], ["Si", 0.0, 0.1667, 0.1132], ["C", 0.1667, 0.6667, 0.1274], ["C", 0.3333, 0.0, 0.1274], ["C", 0.1667, 0.1667, 0.1274], ["C", 0.3333, 0.5, 0.1274], ["C", 0.5, 0.8333, 0.1274], ["C", 0.5, 0.3333, 0.1274], ["C", 0.6667, 0.6667, 0.1274], ["C", 0.8333, 0.0, 0.1274], ["C", 0.6667, 0.1667, 0.1274], ["C", 0.8333, 0.5, 0.1274], ["C", 0.0, 0.8333, 0.1274], ["C", 0.0, 0.3333, 0.1274], ["Si", 0.1667, 0.6667, 0.1699], ["Si", 0.3333, 0.0, 0.1699], ["Si", 0.1667, 0.1667, 0.1699], ["Si", 0.3333, 0.5, 0.1699], ["Si", 0.5, 0.8333, 0.1699], ["Si", 0.5, 0.3333, 0.1699], ["Si", 0.6667, 0.6667, 0.1699], ["Si", 0.8333, 0.0, 0.1699], ["Si", 0.6667, 0.1667, 0.1699], ["Si", 0.8333, 0.5, 0.1699], ["Si", 0.0, 0.8333, 0.1699], ["Si", 0.0, 0.3333, 0.1699], ["C", 1.0, 0.5, 0.1839], ["C", 0.1667, 0.8333, 0.1839], ["C", 0.0, 0.0, 0.1839], ["C", 0.1667, 0.3333, 0.1839], ["C", 0.3333, 0.6667, 0.1839], ["C", 0.3333, 0.1667, 0.1839], ["C", 0.5, 0.5, 0.1839], ["C", 0.6667, 0.8333, 0.1839], ["C", 0.5, 1.0, 0.1839], ["C", 0.6667, 0.3333, 0.1839], ["C", 0.8333, 0.6667, 0.1839], ["C", 0.8333, 0.1667, 0.1839], ["Si", 1.0, 0.5, 0.2265], ["Si", 0.1667, 0.8333, 0.2265], ["Si", 0.0, 0.0, 0.2265], ["Si", 0.1667, 0.3333, 0.2265], ["Si", 0.3333, 0.6667, 0.2265], ["Si", 0.3333, 0.1667, 0.2265], ["Si", 0.5, 0.5, 0.2265], ["Si", 0.6667, 0.8333, 0.2265], ["Si", 0.5, 1.0, 0.2265], ["Si", 0.6667, 0.3333, 0.2265], ["Si", 0.8333, 0.6667, 0.2265], ["Si", 0.8333, 0.1667, 0.2265], ["C", 0.1667, 0.6667, 0.2407], ["C", 0.3333, 0.0, 0.2407], ["C", 0.1667, 0.1667, 0.2407], ["C", 0.3333, 0.5, 0.2407], ["C", 0.5, 0.8333, 0.2407], ["C", 0.5, 0.3333, 0.2407], ["C", 0.6667, 0.6667, 0.2407], ["C", 0.8333, 0.0, 0.2407], ["C", 0.6667, 0.1667, 0.2407], ["C", 0.8333, 0.5, 0.2407], ["C", 0.0, 0.8333, 0.2407], ["C", 0.0, 0.3333, 0.2407], ["H", 0.1667, 0.6667, 0.2647], ["H", 0.3333, 0.0, 0.2647], ["H", 0.1667, 0.1667, 0.2647], ["H", 0.3333, 0.5, 0.2647], ["H", 0.5, 0.8333, 0.2647], ["H", 0.5, 0.3333, 0.2647], ["H", 0.6667, 0.6667, 0.2647], ["H", 0.8333, 0.0, 0.2647], ["H", 0.6667, 0.1667, 0.2647], ["H", 0.8333, 0.5, 0.2647], ["H", 0.0, 0.8333, 0.2647], ["H", 0.0, 0.3333, 0.2647], ["O", 0.7658, 0.1507, 0.8625], ["O", 0.2526, 0.3299, 0.8634], ["Lu", 0.9604, 0.9059, 0.8055], ["Lu", 0.8892, 0.6372, 0.7485], ["O", 0.6926, 0.4653, 0.7642], ["Lu", 0.7011, 0.8874, 0.8576], ["O", 0.1598, 0.3172, 0.9633], ["O", 0.9971, 0.1673, 0.908], ["O", 0.0892, 0.8035, 0.7703], ["O", 0.5054, 0.4176, 0.8235], ["O", 0.352, 0.8985, 0.7984], ["Si", 0.3215, 0.9999, 0.7179], ["O", 0.9216, 0.0557, 0.7734], ["O", 0.8316, 0.1835, 0.6546], ["Lu", 0.006, 0.7915, 0.6805], ["O", 0.8471, 0.1841, 0.963], ["O", 0.5128, 0.0013, 0.6534], ["O", 0.6809, 0.3402, 0.6534], ["O", 0.6557, 0.8309, 0.6542], ["O", 0.1978, 0.0413, 0.8002], ["Si", 0.4001, 0.791, 0.8149], ["Lu", 0.0324, 0.3641, 0.9339], ["O", 0.4354, 0.0926, 0.9096], ["Lu", 0.1999, 0.6224, 0.7133], ["Lu", 0.605, 0.6461, 0.9331], ["O", 0.8419, 0.3498, 0.9084], ["O", 0.3036, 0.8415, 0.7161], ["O", 0.9692, 0.4168, 0.8554], ["Lu", 0.2384, 0.5031, 0.7912], ["O", 0.4805, 0.5836, 0.8856], ["Lu", 0.3371, 0.8522, 0.9372], ["O", 0.3323, 0.1657, 0.9645], ["O", 0.6216, 0.841, 0.7145], ["O", 0.7582, 0.8434, 0.9006], ["O", 0.8202, 0.6602, 0.6535], ["Lu", 0.6691, 0.0098, 0.6836], ["Lu", 0.0998, 0.6611, 0.861], ["O", 0.0274, 0.5064, 0.6522], ["O", 0.6615, 0.829, 0.9631], ["O", 0.9943, 0.9732, 0.6535], ["Lu", 0.2998, 0.2399, 0.8255], ["O", 0.2755, 0.846, 0.8853], ["Lu", 0.5968, 0.5819, 0.7902], ["Lu", 0.6133, 0.2473, 0.7508], ["O", 0.1971, 0.2938, 0.724], ["O", 0.1776, 0.9987, 0.7052], ["Lu", 0.8612, 0.3819, 0.6811], ["O", 0.717, 0.7151, 0.8372], ["Lu", 0.1689, 0.1486, 0.9343], ["Si", 0.3141, 0.0161, 0.8838], ["Si", 0.814, 0.3212, 0.8729], ["O", 0.6859, 0.3516, 0.9638], ["Lu", 0.8573, 0.5416, 0.9344], ["Lu", 0.82, 0.0082, 0.9375], ["Lu", 0.0222, 0.2387, 0.8559], ["O", 0.3454, 0.0481, 0.7541], ["Lu", 0.9809, 0.2386, 0.7461], ["O", 0.3719, 0.571, 0.7092], ["Lu", 0.4901, 0.2966, 0.6759], ["O", 0.1161, 0.4858, 0.7529], ["O", 0.4803, 0.1324, 0.7069], ["O", 0.636, 0.1749, 0.7909], ["O", 0.003, 0.5074, 0.9631], ["O", 0.0267, 0.7925, 0.8397], ["O", 0.167, 0.0189, 0.8944], ["O", 0.5041, 0.0035, 0.9632], ["O", 0.6875, 0.3442, 0.8585], ["O", 0.5008, 0.483, 0.9642], ["Lu", 0.5118, 0.2923, 0.935], ["O", 0.3078, 0.1623, 0.6526], ["O", 0.8114, 0.6734, 0.9623], ["O", 0.348, 0.3418, 0.9151], ["O", 0.9287, 0.0069, 0.8459], ["O", 0.1701, 0.8382, 0.9622], ["O", 0.341, 0.6812, 0.9612], ["O", 0.3909, 0.4641, 0.7643], ["O", 0.1573, 0.3203, 0.6538], ["O", 0.9138, 0.0853, 0.7093], ["O", 0.9569, 0.6666, 0.895], ["O", 0.5199, 0.8986, 0.8392], ["Lu", 0.6118, 0.6638, 0.6881], ["Lu", 0.807, 0.8997, 0.7391], ["O", 0.1989, 0.4865, 0.9006], ["O", 0.6581, 0.4957, 0.9111], ["O", 0.2478, 0.6545, 0.8269], ["Lu", 0.576, 0.1292, 0.8338], ["Lu", 0.9622, 0.8552, 0.8791], ["Lu", 0.631, 0.5187, 0.8632], ["O", 0.1372, 0.3001, 0.8113], ["O", 0.8015, 0.754, 0.7747], ["O", 0.8225, 0.7359, 0.7136], ["O", 0.4934, 0.4192, 0.7137], ["Lu", 0.1114, 0.1503, 0.6836], ["O", 0.1692, 0.8149, 0.6519], ["O", 0.9878, 0.002, 0.9623], ["O", 0.3708, 0.1021, 0.8518], ["Si", 0.2415, 0.9392, 0.7811], ["Si", 0.3194, 0.4426, 0.8918], ["Si", 0.3593, 0.4337, 0.7282], ["O", 0.4638, 0.707, 0.795], ["O", 0.5044, 0.4941, 0.6536], ["O", 0.7935, 0.2597, 0.7239], ["O", 0.981, 0.5919, 0.7075]]}, "definitions": "The barrier for holes is the channel's valence edge less the insulator's, and that for electrons is the insulator's conduction edge less the channel's. By our own rule, the glass's valence edge passes over one filled level for every 20 anions, which in oxides usually puts it 0.2 to 0.7 eV under the highest, and with nitrogen can put it further. Its conduction edge passes over up to as many empty levels that are spread over fewer than ten atoms.", "run_times": ["r²SCAN and HSE06 on the channel's crystal (8 atoms): 8 s on 16 vCPUs (Intel Xeon).", "melt, quench and vibrations of the glass with PET-MAD, 6 runs (104 atoms): 1,004 to 2,505 s each on 4 vCPUs (AMD EPYC, Intel Xeon).", "r²SCAN relaxation of the glass in the DFT code, 6 runs (104 atoms): 158 to 762 s each on 16 vCPUs (AMD EPYC, Intel Xeon).", "levels of the glass in the DFT code, once with HSE06 and twice with dielectric-dependent PBE0, 6 runs (104 atoms): 435 to 1,070 s each on 16 vCPUs (AMD EPYC, Intel Xeon).", "melt and quench of the insulator on the channel with PET-MAD, 10 runs (271 atoms): 732 to 2,249 s each on 16 vCPUs (AMD EPYC, Intel Xeon).", "r²SCAN relaxation of the stack in the DFT code, 10 runs (367 atoms): 193 to 466 s each on 16 vCPUs (AMD EPYC, Intel Xeon)."]}